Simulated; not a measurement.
{"formula": "Mg2Pt", "space_group": "I4/mcm", "property": "surface energy and work function", "of": {"face": "(1 0 1)", "termination": "Mg, with Pt at 0.28 Å beneath it as cut"}, "method": {"name": "r²SCAN on a slab", "program": "dft", "known_error": "In our r²SCAN tests, work functions were 0.2 eV too low on average and up to 0.7 (37 faces of 16 crystals), and five elements' mean surface energies within 21% of measurement; compounds' are untested."}, "notes": ["The surface stress is rough: in our test on one face of a metal, it went from 0.8 to 1.9 N/m with the mesh and the thickness.", "The cut breaks 18.7 Mg–Mg (3.07 to 3.27 Å), 15.0 Mg–Pt (2.71 Å) and 3.7 Pt–Pt (2.82 Å) bonds per nm², for the two new faces together.", "The slab is bare and stoichiometric. A learned potential (PET-OMat) chose its cut and starting positions, from which r²SCAN relaxed it. A reconstruction may have been missed, and no other thickness was tried.", "The values leave out spin–orbit coupling."], "structure": {"cell": {"a": 6.314, "c": 5.643}, "sites": [["Mg", "8h", 0.1829, 0.6829, 0], ["Pt", "4a", 0, 0, 0.25]], "relaxed_in": "r²SCAN", "starting_structure": "a calculated one from the Materials Project", "slab": {"atoms": 24, "thickness_A": 16.8, "surface_cell": {"a": 5.28, "b": 5.28, "gamma": 106.6}}}, "values": {"surface_energy_J_per_m2": 1.21, "work_function_eV": 3.89, "tensile_surface_stress_averaged_over_directions_N_per_m": 0.7, "outer_atoms_move_out_from_slab_middle_A": {"Mg": -0.01}}, "ground_state": {"method": "r²SCAN", "program": "dft", "energy_above_hull_meV_per_atom": 0, "magnetic_order": "none"}, "run_times": {"this_property": ["The learned potential PET-OMat, first guess at the structure, which DFT may not use (6 atoms): 14 s on 4 vCPUs (Intel Xeon).", "The learned potential PET-OMat, screening and relaxations of candidate slabs, 3 runs (at most 112 atoms): from 39 s (1 face) to 1.7 min (12 faces) on 16 vCPUs, summing to 3.1 min.", "r²SCAN relaxation in a fixed cell (18 atoms, 49 k-points, cell with vacuum, 4 steps): 56 s on 4 vCPUs (AMD EPYC).", "r²SCAN relaxation in a fixed cell (36 atoms, 28 k-points, cell with vacuum, 4 steps): 4 s on one H100 GPU.", "r²SCAN relaxation in a fixed cell, 3 runs (cell with vacuum, 4 steps): from 27 s (24 atoms, 49 k-points) to 66 s (60 atoms, 21 k-points) on 16 vCPUs (AMD EPYC), summing to 2.3 min.", "r²SCAN single point, 5 runs: from 22 s (6 atoms, 1,815 k-points) to 2.7 min (12 atoms, 990 k-points) on 4 vCPUs, summing to 6.0 min.", "r²SCAN single point, 5 runs: from 35 s (30 atoms, 90 k-points, cell with vacuum) to 74 s (60 atoms, 50 k-points, cell with vacuum) on 16 vCPUs (AMD EPYC), summing to 4.0 min.", "Together these used 3.0 vCPU-hours and 4 s of an H100.", "These runs were for 5 cuts of its faces together."]}}